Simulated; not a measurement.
{"formula": "LiCaPO4", "space_group": "P31c", "property": "elastic stiffness", "method": {"name": "r²SCAN, from the stresses under strains of about 1% with the atoms relaxed, at 0 K", "program": "dft", "known_error": "In our tests of r²SCAN on semiconductors and insulators without moments, the bulk modulus was typically 6% from the measured one (167 crystals), and the shear modulus 4%, mostly too high (57)."}, "notes": ["The constants are the independent ones, in Voigt's notation, with x along a and y in the plane of a and b.", "The first three moduli are a polycrystal's, as Hill's means of Reuss's and Voigt's bounds, and they give the sound speeds and the Debye temperature. The hydrostatic bulk modulus is a single crystal's, in the limit of zero pressure. The minimum conductivity is Cahill's estimate of what vibrations alone would carry in the same solid fully disordered, at high temperature, and isn't the crystal's.", "An elastically stable crystal can still have unstable vibrations.", "The remaining notes are on the crystal's structure and ground state.", "The gap in r²SCAN is typically 20 to 30% too narrow, by our tests."], "structure": {"cell": {"a": 7.493, "c": 9.98}, "sites": [["Li", "6c", 0.0415, 0.234, 0], ["Ca", "6c", 0.0157, 0.533, 0.2226], ["P", "2a", 0, 0, 0.245], ["P", "2b", "1/3", "2/3", 0.5002], ["P", "2b", "1/3", "2/3", 0.9287], ["O", "2a", 0, 0, 0.3998], ["O", "2b", "1/3", "2/3", 0.0829], ["O", "2b", "1/3", "2/3", 0.3452], ["O", "6c", 0.1036, 0.8786, 0.1917], ["O", "6c", 0.1646, 0.4589, 0.5543], ["O", "6c", 0.2144, 0.4464, 0.8718]], "relaxed_in": "r²SCAN", "starting_structure": "a measured one from the Crystallography Open Database"}, "values": {"bulk_modulus_GPa": 45.8, "shear_modulus_GPa": 41.9, "young_modulus_GPa": 96.3, "poisson_ratio": 0.15, "elastically_stable": true, "elastic_constants_GPa": {"C11": 79.2, "C12": 9.2, "C13": 28.5, "C33": 151, "C44": 49.9, "C15": -4.2}, "density_g_per_cm3": 2.91, "hydrostatic_bulk_modulus_GPa": 42.4, "bulk_modulus_bounds_GPa": [42.4, 49.1], "shear_modulus_bounds_GPa": [40.6, 43.2], "universal_anisotropy_index": 0.48, "bulk_over_shear_modulus": 1.09, "young_moduli_along_x_y_z_GPa": [73.2, 73.2, 133], "linear_compressibilities_along_x_y_z_per_TPa": [10.5, 10.5, 2.67], "longitudinal_sound_speed_km_per_s": 5.9, "transverse_sound_speed_km_per_s": 3.79, "mean_sound_speed_km_per_s": 4.16, "debye_temperature_K": 548, "minimum_lattice_thermal_conductivity_W_per_m_K": 1.5}, "ground_state": {"method": "r²SCAN", "program": "dft", "energy_above_hull_meV_per_atom": 4, "magnetic_order": "none"}, "run_times": {"this_property": ["r²SCAN relaxation in a fixed cell for the elastic constants, 5 runs (42 atoms, 48 k-points): from 15 s (2 steps) to 71 s (7 steps) on 16 vCPUs (AMD EPYC), summing to 4.5 min."]}}